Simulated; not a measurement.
{"formula": "RaEuCuFeO5", "space_group": "P4mm", "property": "magnetic ground state among collinear orders", "method": {"name": "r²SCAN+U (U = 2.5 eV on Fe)", "program": "dft", "known_error": "On oxides and halides with a U in our tests, it told rightly whether a magnet has a net moment or is an antiferromagnet in 158 of 184, missed measured ordered moments by 0.3 μB on average, and gave an order to 10 of 11 that really have none."}, "notes": ["The moments are spins alone, and a site's is that within a sphere whose radius is about 0.4 of its atom's shortest bond.", "A label such as O1 counts that element's sites, in the structure's order.", "The values with spin–orbit coupling rest on a further run, with no atom moved and the spins started along c. All the others leave it out.", "Nearly all the compounds of Ra from which the hull is built are copies of like elements' compounds, so a missing competing phase is likelier than usual.", "r²SCAN puts Eu's filled 4f levels too high, which narrows the gap of a compound of divalent Eu or closes it, and its volume can be 5% too small. It also binds trivalent Eu too weakly, by about 0.6 eV for each Eu atom beyond its usual error, in our test against measurement.", "Beside the open 4f shell of trivalent Ce, Eu or Yb, the gap in r²SCAN+U usually opens at the 4f levels, and was 4 to 8 times too narrow in our tests on five oxides."], "caution": "Some of these results are doubtful; see the notes after them.", "values": {"magnetic_order": "antiferromagnetic", "kind_of_order_is_decided_in_this_method": true, "net_moment_μB_per_formula_unit": 0.0, "site_moments_μB": {"Eu": [6.02, -6.02], "Cu": [0.5, -0.5], "Fe": [3.7, -3.7], "O1": [0.22, -0.22]}, "with_spin_orbit": {"sizes_of_spin_moments_μB": {"Eu": 5.99, "Cu": 0.5, "Fe": 3.7, "O": {"from": 0.0, "to": 0.22}}}, "without_it_on_the_same_k_points": {"sizes_of_spin_moments_μB": {"Eu": 6.02, "Cu": 0.5, "Fe": 3.7, "O": {"from": 0.0, "to": 0.22}}}, "list_of_orders": [{"order": "the ground state's order (spins opposed in all of the Fe–Fe pairs at 3.91 Å, half of the Eu–Fe pairs at 3.37 Å and half at 6.66 Å)", "energy_meV_per_magnetic_atom": -119}, {"order": "spins opposed in half of the Fe–Fe pairs at 3.91 Å, half of the Eu–Fe pairs at 3.37 Å and half at 6.66 Å (no moment on Cu)", "energy_meV_per_magnetic_atom": -55}, {"order": "spins opposed in none of the Fe–Fe pairs at 3.91 Å, all of the Eu–Fe pairs at 3.37 Å and none at 6.66 Å (no moment on Cu)", "energy_meV_per_magnetic_atom": -17.2}, {"order": "Eu opposed to Fe (spins opposed in none of the Fe–Fe pairs at 3.91 Å, all of the Eu–Fe pairs at 3.37 Å and all at 6.66 Å) (no moment on Cu)", "energy_meV_per_magnetic_atom": -17.1}, {"order": "parallel spins (0.1 μB on Cu)", "energy_meV_per_magnetic_atom": 0}]}, "structure": {"cell": {"a": 3.905, "c": 7.958}, "sites": [["Ra", "1a", 0, 0, 0], ["Eu", "1a", 0, 0, 0.4733], ["Cu", "1b", 0.5, 0.5, 0.2658], ["Fe", "1b", 0.5, 0.5, 0.7149], ["O", "1b", 0.5, 0.5, 0.947], ["O", "2c", 0.5, 0, 0.285], ["O", "2c", 0.5, 0, 0.6522]], "relaxed_in": "r²SCAN+U (U = 2.5 eV on Fe)", "starting_structure": "a guess, made by putting other elements into another crystal's structure, with its cell estimated from like compounds, by learned potentials and a fit to DFT's volumes"}, "ground_state": {"method": "r²SCAN+U", "program": "dft", "energy_above_hull_meV_per_atom": 0}, "notes_on_the_results": {"notes": ["By their coarse meshes of k-points, the list's energies can be several meV off.", "Its Eu has a moment of about 6 μB, which marks it as trivalent, or nearly so. The real trivalent ion has no moment in its ground state, since its orbital moment, which is left out here, cancels its spin. r²SCAN+U also puts its one empty majority-spin 4f level at or just above the Fermi level, which closes any real gap or makes it far too narrow.", "Fe spins are opposed in all of the Fe–Fe pairs at 3.90 Å and in none at 5.52 Å. Eu spins are opposed in all of the Eu–Eu pairs at 3.90 Å and in none at 5.52 Å. The pairs of Cu and Fe spins that O bridges at over 140° are Cu–O–Cu at 3.90 Å (171°), all opposed; Fe–O–Fe at 3.90 Å (151°), all opposed; and Cu–O–Fe at 4.38 Å (180°), all parallel.", "This is the lowest state found from 16 collinear starts. The list's distances and energies, per Eu or Fe atom, are from rougher runs with fewer k-points, on the structure relaxed from parallel spins. With the two compared states relaxed and with the full k-points, this state lies 123 meV per Eu or Fe atom below parallel spins. The list leaves out further states, from −89 up. In the list, the states at −55, −17.2, −17.1 and 0 are metals.", "The electrons with a U may settle in several states, and this is the lowest that a search found in this cell."]}}